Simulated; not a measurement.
{"formula": "ZnSnAs2", "space_group": "I-42d", "property": "the elastic constants, and the bulk, shear and Young's moduli", "method": {"name": "small strains, starting from the crystal as relaxed in rev-vdW-DF2", "program": "VASP 6.6.1", "run_in": "rev-vdW-DF2", "as_run": ["VASP strained the relaxed crystal, in rev-vdW-DF2."], "in_general": "The cell is strained slightly along each independent direction, its atoms are relaxed, and the elastic constants are read from the stresses, in the ground state's own method and magnetic order. The moduli are Hill's means for a dense polycrystal at 0 K. They say how a perfect crystal gives at first, and nothing of when it yields or breaks. Our DFT code, VASP or ABINIT gives the forces and stresses, and our own scripts fit the constants to them. Outside our DFT code they also relax the atoms, and they correct VASP's stress for its cutoff."}, "notes": ["VASP strained the relaxed crystal, in rev-vdW-DF2."], "values": {"bulk_modulus_in_GPa": 55, "shear_modulus_in_GPa": 31, "Young's_modulus_in_GPa": 78}, "structure": {"cell": {"a": 5.899, "c": 11.855}, "sites": [["Zn", "4a", 0, 0, 0], ["Sn", "4b", 0, 0, 0.5], ["As", "8d", 0.2252, 0.25, 0.125]], "relaxed_in": "rev-vdW-DF2", "starting_structure": "a measured one from the Crystallography Open Database"}, "notes_on_the_results": {"notes": ["Elastic constants in GPa (atoms relaxed under strains of about 2%, x along a and y in the plane of a and b): C₁₁ = 81.6, C₁₂ = 42.4, C₁₃ = 41.8, C₃₃ = 84.1, C₄₄ = 40.4, C₆₆ = 40.6.", "A polycrystal, by Hill's mean: bulk modulus 55.5 GPa, shear modulus 30.6 GPa, Young's modulus 77.6 GPa, Poisson's ratio 0.27."]}, "run_times": {"this_calculation": ["The learned potential PET-OMat, finite-difference Hessian to precondition DFT's relaxation, 4 runs (8 atoms): 7 s each on 4 vCPUs (Intel Xeon), summing to 28 s.", "VASP, rev-vdW-DF2 relaxation in a fixed cell for the elastic constants, 4 runs (8 atoms, 12×12×12 k-mesh, 3 steps): 19 to 51 min each on 16 vCPUs (AMD EPYC), summing to 2.3 h.", "Together these used 37 vCPU-hours."]}}